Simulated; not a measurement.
{"formula": "TiAu2", "space_group": "I4/mmm", "property": "surface energy and work function", "of": {"face": "(1 0 1)", "terminations": ["half a plane of Au, with Au at 1.05 Å beneath it as cut", "half a plane of Au, with Ti at 1.07 Å beneath it as cut"]}, "method": {"name": "r²SCAN on a slab", "program": "dft", "known_error": "In our r²SCAN tests on four faces of Fe and Ni, work functions were 0.25 to 1.0 eV too low, and Fe's mean surface energy matched measurement; other magnets' are untested."}, "notes": ["The slab was started in the crystal's magnetic order, and no other was tried at the face.", "The surface stress is rough: in our test on one face of a metal, it went from 0.8 to 1.9 N/m with the mesh and the thickness.", "The moments are sizes, for each element's outermost atoms, however deep those lie. Each is within a sphere whose radius is about 0.4 of its atom's shortest bond, so a change in that bond at the face changes the value by that alone.", "The cut leaves half of one plane on each side, and a face that ends in a whole plane can have very different values.", "The cut breaks 28.3 Ti–Au (2.81 to 2.88 Å), 15.7 Au–Au (2.82 to 2.84 Å) and 6.3 Ti–Ti (3.43 Å) bonds per nm², for the two new faces together.", "The slab's two sides differ, so its energy and stress are their means, and any pair of numbers is in the order of the terminations.", "The slab is bare and stoichiometric. A learned potential (PET-OMat) chose its cut and starting positions, from which r²SCAN relaxed it, with its middle held. A reconstruction may have been missed, and no other thickness was tried.", "The values leave out spin–orbit coupling.", "The remaining notes are on the crystal's structure and ground state.", "r²SCAN can give a metal moments that are too large, or that the real one lacks, and can choose the wrong order."], "values": {"mean_surface_energy_J_per_m2": 1.87, "work_function_eV": [4.68, 4.43], "mean_tensile_surface_stress_averaged_over_directions_N_per_m": 1.1, "outer_atoms_move_out_from_slab_middle_A": [{"Au": -0.19}, {"Au": -0.06}], "moment_within_spheres_of_topmost_atoms_μB": [{"Ti": 0.51}, {"Ti": 0.91}], "their_moment_within_spheres_in_the_crystal_μB": [{"Ti": 0.65}, {"Ti": 0.65}]}, "structure": {"cell": {"a": 3.434, "c": 8.585}, "sites": [["Ti", "2a", 0, 0, 0], ["Au", "4e", 0, 0, 0.3356]], "relaxed_in": "r²SCAN", "starting_structure": "a calculated one from the Materials Project", "slab": {"atoms": 48, "thickness_A": 12.8, "surface_cell": {"a": 6.87, "b": 9.25, "gamma": 90.0}}}, "ground_state": {"method": "r²SCAN", "program": "dft", "energy_above_hull_meV_per_atom": 0, "magnetic_order": "antiferromagnetic"}, "notes_on_the_results": {"notes": ["Another cut of this face gives 1.83 J/m², as the mean of its two sides.", "Another cut of this face gives 1.78 J/m²."]}, "run_times": {"this_property": ["The learned potential PET-OMat, screening and relaxations of candidate slabs, 3 runs (at most 96 atoms): from 16 s (1 face) to 2.1 min (12 faces) on 16 vCPUs, summing to 3.1 min.", "r²SCAN relaxation in a fixed cell, 5 runs (spin-polarised, cell with vacuum): from 89 s (12 atoms, 121 k-points, 5 steps) to 87 min (48 atoms, 24 k-points, 5 steps) on 16 vCPUs, summing to 2.4 h.", "r²SCAN single point, 8 runs (spin-polarised): from 21 s (6 atoms, 2,048 k-points) to 51 min (48 atoms, 48 k-points, cell with vacuum) on 16 vCPUs, summing to 66 min.", "r²SCAN single point (48 atoms, 48 k-points, spin-polarised, cell with vacuum): 13 min on 32 vCPUs (AMD EPYC).", "Together these used 64 vCPU-hours.", "These runs were for 5 cuts of its faces together."]}}